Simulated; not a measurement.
{"formula": "FeRhPtCu", "space_group": "F-43m", "property": "plasma frequency and Fermi velocity", "method": {"name": "r²SCAN", "program": "The DFT code and BoltzTraP2 26.3.1", "known_error": "In our tests on 28 metals, its plasma frequencies missed the measured ones by 13% in the median and were mostly too high, most of all in the magnets Fe and FeSn, at 1.7 and 2.6 times the measured."}, "notes": ["BoltzTraP2 interpolated the bands from 145 irreducible k-points. The sums over the Fermi surface are at 300 K, without spin–orbit coupling. The plasma frequency is Drude's, unscreened. All electrons are taken to have one mean free path λ, which isn't calculated. Correlations that make electrons heavier are left out.", "These are the figures of the magnetic order that is given, and can change much with that order.", "The remaining notes are on the crystal's structure and ground state.", "r²SCAN puts the magnetic metals Cr, Fe and Co too low in energy beside many of their compounds, so one that has been made can seem unstable, most of all where that element is among its competing phases.", "The magnetic orders were compared without spin–orbit coupling, which is strong on Rh, and can change which is lowest.", "r²SCAN can give a metal moments that are too large, or that the real one lacks, and can choose the wrong order."], "values": {"plasma_frequency_eV": 5.09, "rms_fermi_velocity_1e5_m_per_s": 7.07, "resistivity_times_mean_free_path_1e-16_ohm_m2": 15.0, "spin_polarisation_of_current_percent": 59}, "structure": {"cell": {"a": 5.971}, "sites": [["Fe", "4a", 0, 0, 0], ["Rh", "4c", 0.25, 0.25, 0.25], ["Pt", "4d", 0.75, 0.75, 0.75], ["Cu", "4b", 0.5, 0.5, 0.5]], "relaxed_in": "r²SCAN", "starting_structure": "a calculated one from the Alexandria database"}, "ground_state": {"method": "r²SCAN", "program": "dft", "energy_above_hull_meV_per_atom": 8, "magnetic_order": "ferromagnetic"}, "notes_on_the_results": {"notes": ["The mean plasma frequency is 4.53 eV for the majority spin and 2.32 eV for the minority spin, which add in squares. In these sums the two spins have 0.10 and 0.16 states per eV and atom, with root-mean-square velocities of 10.3 and 4.07 × 10⁵ m/s. With one relaxation time, the current's spin polarisation is 59%, in favour of the majority spin."]}, "run_times": {"this_property": ["r²SCAN single point with band energies, 3 runs (4 atoms, 16×16×16 k-mesh, spin-polarised): from 20 s (bands at 56 k-points) to 32 s (bands at 320 k-points) on 4 vCPUs (AMD EPYC), summing to 74 s.", "BoltzTraP2, band interpolation and Boltzmann transport, 2 runs (4 atoms): 13 s (9 bands, 56 irreducible k-points) and 14 s (10 bands, 145 irreducible k-points) on 4 vCPUs (AMD EPYC).", "Together these used 6.7 vCPU-minutes."]}}